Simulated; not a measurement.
{"series": "Exchange of X in Mo(O)X4 with NH3, in the gas", "what_changes": "the ligand X", "about": "These values are gathered from the members' own records, and the series may have further members that aren't given here. A pair of members is compared in the methods that have both. The methods disagree on it if two put it in opposite orders, each by more than any stated margin, and it's otherwise too close to tell if one is within that margin. Signs are counted likewise. A percentage is null where the mean size is within the margin. Agreement between methods doesn't show that they're right.", "quantities": [{"quantity": "the reaction's enthalpy at 298 K, in kJ/mol", "methods_and_checks": ["Single points, in Gaussian bases, on PBE0-D3(BJ) structures, with shared vibrational and spin–orbit terms. CCSD(T) is in a triple-zeta basis, with MP2's correction to quadruple zeta. A member may never have been made. The check that follows covers only the members that are marked as within it. On 30 measured exchange enthalpies (nearly all the mean, per ligand, of replacing all of a centre's halides, methyls or hydrides with HF or water), ωB97M-V is off by a mean of 5 kJ/mol (11%), and passes the marks that were set beforehand."], "members": [{"member": "MoOF4 (X = F)", "ωB97M-V": 52.9, "PBE0-D3(BJ)": 46.0, "r²SCAN-D4": 58.3, "ωB97M(2)": 51.9, "CCSD(T)": 38.6}, {"member": "MoOCl4 (X = Cl)", "ωB97M-V": 18.5, "PBE0-D3(BJ)": 25.9, "r²SCAN-D4": 30.8, "ωB97M(2)": 18.9, "CCSD(T)": 8.7}, {"member": "MoOBr4 (X = Br)", "note": "The DFT code warned of the saddle in ωB97M-V (changed spin), so that method's value is less sure. Its own record has more doubts.", "ωB97M-V": 18.4, "PBE0-D3(BJ)": 31.6, "r²SCAN-D4": 34.8, "ωB97M(2)": 26.3, "CCSD(T)": 14.0}], "agreement": {"margin": 4.0, "all methods": {"on_each_member's_sign": {"agree": 3, "disagree": 0}, "on_each_pair's_order": {"agree": 2, "disagree": 0, "too_close_to_tell": 1}}, "PBE0-D3(BJ) against ωB97M-V": {"on_each_member's_sign": {"agree": 3, "disagree": 0}, "on_each_pair's_order": {"agree": 2, "disagree": 0, "too_close_to_tell": 1}, "mean_difference": 4.57, "mean_absolute_difference_as_percent_of_the_mean_size": 30.6, "mean_absolute_difference_in_changes_between_members_as_percent_of_their_mean_size": 58.3}, "r²SCAN-D4 against ωB97M-V": {"on_each_member's_sign": {"agree": 3, "disagree": 0}, "on_each_pair's_order": {"agree": 2, "disagree": 0, "too_close_to_tell": 1}, "mean_difference": 11.4, "mean_absolute_difference_as_percent_of_the_mean_size": 38.0, "mean_absolute_difference_in_changes_between_members_as_percent_of_their_mean_size": 31.9}, "ωB97M(2) against ωB97M-V": {"on_each_member's_sign": {"agree": 3, "disagree": 0}, "on_each_pair's_order": {"agree": 2, "disagree": 0, "too_close_to_tell": 1}, "mean_difference": 2.43, "mean_absolute_difference_as_percent_of_the_mean_size": 10.4, "mean_absolute_difference_in_changes_between_members_as_percent_of_their_mean_size": 25.8}, "CCSD(T) against ωB97M-V": {"on_each_member's_sign": {"agree": 3, "disagree": 0}, "on_each_pair's_order": {"agree": 2, "disagree": 0, "too_close_to_tell": 1}, "mean_difference": -9.5, "mean_absolute_difference_as_percent_of_the_mean_size": 31.7, "mean_absolute_difference_in_changes_between_members_as_percent_of_their_mean_size": 28.7}}}, {"quantity": "the saddle point's enthalpy over the separate reactants at 298 K, in kJ/mol", "methods_and_checks": ["Single points, in Gaussian bases, on PBE0-D3(BJ) structures, with shared vibrational and spin–orbit terms. CCSD(T) is in a triple-zeta basis, with MP2's correction to quadruple zeta. A member may never have been made. The check that follows covers only the members that are marked as within it. A check on 9 measured activation energies (of β-hydride elimination from alkyls of B, Al and Ga, and of the decay of SiH4, Si2H6 and GeH4) missed its marks, as only 5 gave a saddle in PBE0. With ωB97M-V added for such saddles, 9 of the same cases give one, and ωB97M-V is off by a mean of 10 kJ/mol (6.3%), and most on Si2H6, whose saddle lies under its products. Its changes between like molecules are 83% off, and too few are clear for a verdict. Any complex of the two reactants isn't calculated here. Where a Lewis acid meets a base such as NH3 or H2O, the barrier from their complex can be higher by 100 kJ/mol or more."], "members": [{"member": "MoOF4 (X = F)", "ωB97M-V": 77.3, "PBE0-D3(BJ)": 71.4, "r²SCAN-D4": 73.5, "ωB97M(2)": 75.7, "CCSD(T)": 69.4}, {"member": "MoOCl4 (X = Cl)", "note": "PBE0-D3(BJ) gave no saddle here that could be followed down to both sides, so for this barrier the structures and vibrations of the saddle and the reactants are ωB97M-V's.", "ωB97M-V": 62.9, "PBE0-D3(BJ)": 56.2, "r²SCAN-D4": 52.7, "ωB97M(2)": 62.6, "CCSD(T)": 60.8}, {"member": "MoOBr4 (X = Br)", "note": "PBE0-D3(BJ) gave no saddle here that could be followed down to both sides, so for this barrier the structures and vibrations of the saddle and the reactants are ωB97M-V's. The DFT code warned of the saddle in ωB97M-V (changed spin), so that method's value is less sure. The DFT code warned of the saddle in ωB97M(2) (changed spin), so that method's value is less sure. The DFT code warned of the saddle in r²SCAN-D4 (changed spin), so that method's value is less sure.", "ωB97M-V": 49.6, "PBE0-D3(BJ)": 29.8, "r²SCAN-D4": 22.9, "ωB97M(2)": 50.4, "CCSD(T)": 47.8}], "agreement": {"margin": 4.0, "all methods": {"on_each_member's_sign": {"agree": 3, "disagree": 0}, "on_each_pair's_order": {"agree": 3, "disagree": 0}}, "PBE0-D3(BJ) against ωB97M-V": {"on_each_member's_sign": {"agree": 3, "disagree": 0}, "on_each_pair's_order": {"agree": 3, "disagree": 0}, "mean_difference": -10.8, "mean_absolute_difference_as_percent_of_the_mean_size": 17.1, "mean_absolute_difference_in_changes_between_members_as_percent_of_their_mean_size": 50.2}, "r²SCAN-D4 against ωB97M-V": {"on_each_member's_sign": {"agree": 3, "disagree": 0}, "on_each_pair's_order": {"agree": 3, "disagree": 0}, "mean_difference": -13.6, "mean_absolute_difference_as_percent_of_the_mean_size": 21.4, "mean_absolute_difference_in_changes_between_members_as_percent_of_their_mean_size": 82.7}, "ωB97M(2) against ωB97M-V": {"on_each_member's_sign": {"agree": 3, "disagree": 0}, "on_each_pair's_order": {"agree": 3, "disagree": 0}, "mean_difference": -0.367, "mean_absolute_difference_as_percent_of_the_mean_size": 1.4, "mean_absolute_difference_in_changes_between_members_as_percent_of_their_mean_size": 8.7}, "CCSD(T) against ωB97M-V": {"on_each_member's_sign": {"agree": 3, "disagree": 0}, "on_each_pair's_order": {"agree": 3, "disagree": 0}, "mean_difference": -3.93, "mean_absolute_difference_as_percent_of_the_mean_size": 6.2, "mean_absolute_difference_in_changes_between_members_as_percent_of_their_mean_size": 22.0}}}]}